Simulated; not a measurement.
{"formula": "TiWSi", "space_group": "Pnma", "property": "electric field gradients and quadrupole couplings", "method": {"name": "r²SCAN", "program": "dft", "known_error": "In our tests on 74 crystals, 83 quadrupole couplings of various elements lay typically 10% from the measured ones, and within 25% four times in five, though small ones can be far off."}, "notes": ["The gradients are for atoms at rest. Vzz is the tensor's principal value of largest size. A coupling is the size of eQVzz/h, for the isotope's tabulated quadrupole moment Q (Stone, IAEA, INDC(NDS)-0833, 2021).", "Spin–orbit coupling is left out, which can move the gradients at and beside W. In our tests it moved some heavy elements' by next to nothing, and Bi's in Bi₂Se₃ by over half.", "We haven't compared a gradient at W with measurement, so the known error doesn't cover it."], "caution": "Some of these results are doubtful; see the notes after them.", "structure": {"cell": {"a": 6.705, "b": 3.369, "c": 8.057}, "sites": [["Ti", "4c", 0.0449, 0.25, 0.1676], ["W", "4c", 0.1356, 0.25, 0.5631], ["Si", "4c", 0.2491, 0.25, 0.8591]], "relaxed_in": "r²SCAN", "starting_structure": "a calculated one from the Alexandria database"}, "values": {"sites": {"Ti": {"Vzz_1e21_V_per_m2": 2.13, "asymmetry": 0.29, "Vzz_axis": "at 59° to its shortest bond (to Si)", "isotope": "49Ti", "quadrupole_coupling_size_MHz": 12.7, "highest_NQR_line_MHz": 2.71}, "W": {"Vzz_1e21_V_per_m2": -18.6, "asymmetry": 0.29}, "Si": {"Vzz_1e21_V_per_m2": -2.47, "asymmetry": 0.26}}}, "ground_state": {"method": "r²SCAN", "program": "dft", "energy_above_hull_meV_per_atom": 10, "magnetic_order": "none"}, "notes_on_the_results": {"notes": ["At W and Si, a coarser mesh of k-points may change the gradient by up to a quarter, or by 0.04 × 10²¹ V/m² where it is small."]}, "run_times": {"this_property": ["r²SCAN single point with electric field gradients (12 atoms, 1,092 k-points): 13 s on 16 vCPUs (AMD EPYC).", "r²SCAN single point with electric field gradients (12 atoms, 480 k-points): 21 s on 4 vCPUs (AMD EPYC).", "Together these used 4.9 vCPU-minutes."]}}